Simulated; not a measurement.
{"formula": "Lu2Co(SO4)2(TeO3)2", "space_group": "P-1", "property": "magnetic ordering temperature, exchange couplings and magnons", "method": {"name": "r²SCAN+U (U = 2.3 eV on Co) fit to collinear orders' energies, with a classical Monte Carlo", "program": "The DFT code and UppASD 6.0.2", "known_error": "On oxides and fluorides with a U it was mostly too low, and came within a quarter of the measured ordering temperature for 7 of 9 in our first test but only 1 of 11 in a second, where it gave 0.1 to 2 times the measured one, and it was far too high for a ferromagnetic iodide."}, "notes": ["These values belong to the calculated collinear order, which may well not be the real one, and another order would have others.", "The couplings are from the energies of collinear orders, with the relaxed crystal held. 14 runs were made, in cells of up to 42 atoms. The k-meshes have 16 to 24 points.", "The model leaves out anisotropy, which can hold a collinear order against a small gain.", "The Curie–Weiss temperature is much rougher than an ordering temperature, and can have the wrong sign where couplings compete.", "A coupling's neighbours are the number of such pairs that an atom of its first site has, on average.", "With the same couplings, quantum spins S would have mean-field and Curie–Weiss temperatures (S + 1)/S times as large as these classical ones.", "With a U the couplings and magnons may still be too strong. Classical spins order too low, which can hide that in the temperature.", "The values leave out spin–orbit coupling.", "The remaining notes are on the crystal's structure and ground state.", "In our tests on oxides, the gap in r²SCAN with a U missed measured ones by 0.5 eV on average, and was about as often too wide as too narrow.", "r²SCAN+U can choose the wrong magnetic order, or give one to a crystal that really has none."], "caution": "Some of these results are doubtful; see the notes after them.", "structure": {"cell": {"a": 5.41, "b": 8.063, "c": 8.006, "alpha": 112.52, "beta": 107, "gamma": 96.84}, "sites": [["Lu", "2i", 0.3363, 0.2677, 0.4703], ["Co", "1a", 0, 0, 0], ["Te", "2i", 0.3684, 0.7317, 0.8492], ["S", "2i", 0.0865, 0.7853, 0.2765], ["O", "2i", 0.037, 0.2179, 0.9159], ["O", "2i", 0.052, 0.7984, 0.7609], ["O", "2i", 0.1227, 0.3115, 0.6833], ["O", "2i", 0.2075, 0.9775, 0.4299], ["O", "2i", 0.2997, 0.6856, 0.2745], ["O", "2i", 0.3697, 0.5707, 0.6063], ["O", "2i", 0.4014, 0.083, 0.166]], "relaxed_in": "r²SCAN+U (U = 2.3 eV on Co)", "starting_structure": "a calculated one from the Materials Project"}, "values": {"curie_temperature_K": null, "mean_field_temperature_K": null, "curie_weiss_temperature_K": -2.6, "model_keeps_the_order": false, "magnon_bandwidth_meV": null, "mean_spins_with_what_they_induce_μB": {"Co": 3.0}, "chief_couplings": [{"pair": "Co–Co", "distance_Å": 5.41, "neighbours": 2, "J_meV": -0.32}, {"pair": "Co–Co", "distance_Å": 8.01, "neighbours": 2, "J_meV": -0.01}, {"pair": "Co–Co", "distance_Å": 8.06, "neighbours": 2, "J_meV": 0.0}, {"pair": "Co–Co", "distance_Å": 8.25, "neighbours": 2, "J_meV": 0.0}, {"pair": "Co–Co", "distance_Å": 8.56, "neighbours": 2, "J_meV": 0.0}, {"pair": "Co–Co", "distance_Å": 8.93, "neighbours": 2, "J_meV": 0.0}, {"pair": "Co–Co", "distance_Å": 9.16, "neighbours": 2, "J_meV": 0.0}]}, "ground_state": {"method": "r²SCAN+U", "program": "dft", "energy_above_hull_meV_per_atom": 0, "magnetic_order": "ferromagnetic", "kind_of_order_is_decided_in_this_method": false}, "notes_on_the_results": {"notes": ["They are fitted to E = −Σ J e·e over pairs of unit vectors, so a positive J favours parallel spins. There are 7 couplings, out to 9.2 Å, which take in those of longer bonds. They have as many terms as there are energies, so nothing tests the fit. One of the orders lies 0.68 meV per spin below the calculated order.", "All of one atom's couplings add up to: Co −0.68 meV.", "Cooled in UppASD, the model ends in another collinear order, 0.68 meV per spin below this order. In that state the Co–Co pairs at 5.41 Å that are parallel in this order have a mean cosine of −1.00, and the Co–Co pairs at 8.01 Å that are parallel in this order have a mean cosine of −1.00.", "In a classical Monte Carlo (UppASD) the cooled state orders at 0.68 K, against 2.6 K in mean field. Since that state isn't the collinear order that was calculated, neither of its temperatures is given as a value. In one direction its order has next to no stiffness, since its layers or chains are hardly coupled or since couplings cancel, and a lone layer or chain of such spins never quite orders. So the Monte Carlo's figure is only an estimate: the temperature at which the order spreads across the finite sample that was simulated, or across one of its layers. Whether and where the real crystal orders would depend on its anisotropy and on quantum fluctuations, which are left out.", "The remaining notes are on the crystal's structure and ground state.", "The magnetic order is undecided, since the lowest states are too close to rank with confidence.", "The gap depends on the order: in r²SCAN+U and on the same k-points, another state, with opposed spins and no net moment, has a gap that is 0.11 eV wider."]}, "run_times": {"this_property": ["r²SCAN+U single point, 14 runs (42 atoms, spin-polarised): from 18 s (16 k-points) to 39 s (24 k-points) on 16 vCPUs (AMD EPYC), summing to 6.2 min.", "UppASD, classical Heisenberg Monte Carlo temperature scan with the model's ground state (1 spin and 7 couplings per cell, supercells of some thousands of spins): 17 s on 16 vCPUs (Intel Xeon).", "Together these used 1.7 vCPU-hours."]}}